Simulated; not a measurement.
{"formula": "Mg2Pd8As", "space_group": "Immm", "property": "electric field gradients and quadrupole couplings", "method": {"name": "r²SCAN", "program": "dft", "known_error": "In our tests on 74 crystals, 83 quadrupole couplings of various elements lay typically 10% from the measured ones, and within 25% four times in five, though small ones can be far off."}, "notes": ["The gradients are for atoms at rest. Vzz is the tensor's principal value of largest size. A coupling is the size of eQVzz/h, for the isotope's tabulated quadrupole moment Q (Stone, IAEA, INDC(NDS)-0833, 2021). A site's number counts its element's sites in the structure's order."], "caution": "Some of these results are doubtful; see the notes after them.", "values": {"sites": {"Mg": {"Vzz_1e21_V_per_m2": -0.38, "asymmetry": 0.27, "isotope": "25Mg", "quadrupole_coupling_size_MHz": 1.83, "highest_NQR_line_MHz": 0.542}, "Pd1": {"Vzz_1e21_V_per_m2": null}, "Pd2": {"Vzz_1e21_V_per_m2": null}, "Pd3": {"Vzz_1e21_V_per_m2": null}, "As": {"Vzz_1e21_V_per_m2": 10.9, "asymmetry": 0.53, "Vzz_axis": "along a", "isotope": "75As", "quadrupole_coupling_size_MHz": 81.7, "highest_NQR_line_MHz": 42.7}}}, "structure": {"cell": {"a": 4.473, "b": 5.684, "c": 13.522}, "sites": [["Mg", "4i", 0, 0, 0.189], ["Pd", "4g", 0, 0.2454, 0], ["Pd", "4j", 0.5, 0, 0.3165], ["Pd", "8l", 0, 0.2612, 0.3619], ["As", "2c", 0.5, 0.5, 0]], "relaxed_in": "r²SCAN", "starting_structure": "a calculated one from the Alexandria database"}, "ground_state": {"method": "r²SCAN", "program": "dft", "energy_above_hull_meV_per_atom": 57, "magnetic_order": "none"}, "notes_on_the_results": {"notes": ["In 10²¹ V/m², Vzz comes out as +2.68 (asymmetry 0.37) at Pd1, +2.22 (asymmetry 0.93) at Pd2 and +2.63 (asymmetry 0.58) at Pd3. That isn't given as a value, since it's what is left of large parts that cancel, on which our codes have disagreed.", "By Löwdin's projections, As's p orbital along the axis of Vzz holds 1.12 electrons, and the two across it 1.16 each on average. These counts move charge from anions to cations, so they compare only between sites with like neighbours, and to about 0.03 electron. In our tests an imbalance of under 0.2 electron followed the gradient poorly.", "At Mg, a coarser mesh of k-points may change the gradient by up to a quarter, or by 0.04 × 10²¹ V/m² where it is small.", "Where the asymmetry is near 1, Vzz's sign and axis say little."]}, "run_times": {"this_property": ["r²SCAN single point with electric field gradients (11 atoms, 1,125 k-points): 12 s on 16 vCPUs (AMD EPYC).", "r²SCAN single point with electric field gradients (11 atoms, 540 k-points): 49 s on 4 vCPUs (Intel Xeon).", "r²SCAN single point (11 atoms, 540 k-points): 49 s on 4 vCPUs (Intel Xeon).", "Together these used 9.7 vCPU-minutes."]}}